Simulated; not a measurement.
{"subject": "A step of wet etching: the Si–O bond of SiF₃–OSiH₃, attacked in water by HF, with 3 further water molecules", "context": "The cluster is a free molecule that stands for one site of SiO₂, with no lattice to hold it. The etchant is met in dilute HF. Clusters and etchants are crossed systematically, so this needn't be a workable etch, and one step's rate isn't a film's etch rate.", "cluster_smiles": "F[Si:1](F)(F)[O:2][SiH3]", "etchant_smiles": "[FH:3]", "numbered_atoms": "1 is the centre, 2 leaves it, and 3 or an atom like it attacks. Protons on N, O, S and halogens are free to move, so the names are of the starting forms.", "total_charge": 0, "method": {"search": "A learned potential (OrbMol-v2), with a correction for the solvent that we fitted to DFT, searched at random for the complexes, intermediates and saddles, with protons passing directly or by way of the other molecules. It kept only paths on which the named etchant breaks the named bond, though a water may bind the centre too, and which leave the cluster's other bonds whole. So an attack by another of the molecules, on another bond or on a capping group may be faster. Most of that search ran on a quicker network that we taught to copy the potential, which then refined the lowest. All structures are closed shells, so no path by way of radicals, or of the solid's own electrons and holes, was searched.", "structures_and_vibrations": "B3LYP-D4 in PySCF, in a C-PCM continuum of water with SMD's radii (but at least 2 Å for metals), then converged the lowest candidates, followed each saddle downhill to both its ends by relaxations in short steps, and gave the vibrations, by differences of its forces. Its basis is def2-SVP on H to F, and def2-TZVP on heavier atoms without the main groups' f functions, with diffuse functions on N, chalcogens and halogens. Every structure, vibration and energy here is from DFT or beyond. ", "energies": "Final energies are single points by PySCF, in the def2-TZVPD basis with density fitting, in SMD's continuum of water at 25 °C, with SMD18's radii for Br and I and at least 2 Å for each metal. Elements past Kr have def2's scalar-relativistic core potentials, and there is no other relativity, no spin–orbit coupling and no counterpoise correction. The second continuum is C-PCM, with 1.2 times the van der Waals radii (1.32 Å for H, and at least 2.4 Å for metals) and no surface tensions. The values in a vacuum are on the same structures. There most ions with two or more negative charges don't bind their last electrons, which only the basis holds in. CCSD(T) is a composite estimate of its basis limit in a vacuum, with ωB97M-V's solvation energy added: Hartree–Fock in quadruple zeta, MP2's correlation extrapolated from triple and quadruple zeta (both by PySCF), and Psi4's DLPNO-CCSD(T) less its local MP2 in triple zeta, with its normal cut-offs, but for a tight one on pairs and looser ones on triples. The bases are jun-cc-pV(n+d)Z for H, B to F and Al to Cl, cc-pwCVnZ for the d block, and aug-cc-pwCVnZ less its highest diffuse shell for the heavier p block, with core potentials from Cu on. The d block's outer cores and the heavier p block's d shells are correlated, and other cores are frozen. On 14 small reactions of ours, the local approximation was 0.014 eV (0.6% of their mean size) from canonical CCSD(T) on average, and at most 0.04 eV (3%), and bound every complex a little too weakly.", "charges_and_bond_orders": "Charges, Wiberg's bond orders (both in intrinsic atomic orbitals) and frontier levels are ωB97M-V's in SMD. Atoms are numbered by their lines in that point's own structure, and angles are in degrees.", "free_energies": "A free energy adds to each method's energy the zero-point and thermal terms of a rigid rotor and harmonic oscillator, with Grimme's free-rotor entropy for soft modes, at 1 mol/L. Each state is the lowest arrangement that was found for it, with no symmetry number or entropy of conformers, so values are for one bond. Changes of conformer and of hydrogen bonds, the moves of protons away from an intermediate's centre or within the reactants' and products' complexes, and a metal's uptake of water are all taken to be fast.", "barriers_and_rates": "The barrier is the largest rise in free energy along the path, from the separate reactants, their complex, or any intermediate that is reached before that rise's top. B3LYP-D4, with estimated thermal terms, judges which minima off the path are so reached. But where such a minimum seemed deep enough to raise the barrier, and its way in lay within about 30 kJ/mol of that top, ωB97M-V at 25 °C settles it for all methods. Every method's barrier is along the path that is lowest by ωB97M-V, which needn't be its own lowest. Rates are Eyring's, with no tunnelling or recrossing. The continuum is that of pure water at 25 °C at every temperature, which is a rough stand-in for a hot or concentrated bath, and its own entropy is counted in the energy. Bringing molecules together costs a gas's entropy here, so a barrier from the separate reactants probably grows too fast with temperature, by roughly 15 kJ/mol in 100 K, and these rates give no reliable activation energy."}, "known_errors": "These calculations missed their check against measurements, in every method. On 31 measured rates of molecules in water, ωB97M-V's barriers are 13 kJ/mol (17%) off on average, which is over a hundredfold in rate. It orders 49 of 53 clearly different pairs of molecules' rates rightly, but its differences are about as far off as the measured ones are large. Against 19 etch rates of Si, Ge and their compounds, each taken as one site's barrier, it's 27 kJ/mol (30%) off, and orders only 16 of 21 clear pairs rightly, so it doesn't predict selectivities. Its 22 activation energies are 30 kJ/mol (51%) too low on average. No molecule tested an oxidation, fluoride's attack on Si, or any bond of Si or Ge but Si–O, and nothing tested HfO₂, ZrO₂, a low-k film or any III–V compound but AlN. For Si–O bonds, ωB97M-V's barriers are 13 kJ/mol (19%) too high on average for four methylsiloxanes with H₃O⁺ and OH⁻, but 30 (30%) too low against six etch rates of silica. In our own tests, three new searches in place of the one, with an earlier and less thorough way of following them up, moved 102 barriers by 4 kJ/mol (6%) on average, 13 of them by over 10, and by at most 26. Converging and vibrating the structures again in a triple-zeta basis on every atom moved 21 smaller cases' barriers by 1.2 kJ/mol (1.4%) on average, and by at most 4. The forces leave out the grid's response. Adding it, on a finer grid, moved 34 structures' free energies by 0.3 kJ/mol on average (0.4% of a typical barrier), and by at most 3.", "separate_reactants": {"about": "The zero of every level is the cluster alone at 1 mol/L, and the etchant together with its waters at 1 mol/L, each in the continuum.", "cluster": {"centre": "Si2", "centre's_charge": 2.16, "centre's_neighbours": [{"atoms": "Si2–O5", "group": "O(Si), which leaves", "length_ang": 1.569, "bond_order": 0.81, "charge": -1.02, "hydrogen_bonds_accepted": 0}, {"atoms": "Si2–F1", "group": "F", "length_ang": 1.585, "bond_order": 0.66, "charge": -0.57, "hydrogen_bonds_accepted": 0, "angle_from_the_leaving_atom": 112}, {"atoms": "Si2–F3", "group": "F", "length_ang": 1.586, "bond_order": 0.66, "charge": -0.57, "hydrogen_bonds_accepted": 0, "angle_from_the_leaving_atom": 112}, {"atoms": "Si2–F4", "group": "F", "length_ang": 1.586, "bond_order": 0.66, "charge": -0.57, "hydrogen_bonds_accepted": 0, "angle_from_the_leaving_atom": 112}], "highest_filled_eV": -11.712, "lowest_empty_eV": 0.612}, "etchant_with_its_waters": {"molecules": "HF + 3 H₂O", "highest_filled_eV": -11.694}}, "mechanism": "associative: the centre takes a new group, and the bond breaks afterwards", "lowest_path_found": [{"point": "the reactants' complex", "molecules": "Si₂H₃OF₃ + HF + 3 H₂O", "free_energy_at_25_C_kJ_per_mol": {"ωB97M-V": 23.2, "PBE0-D3(BJ)": 26.2, "r²SCAN-D4": 19.2, "LC-ωPBE-D3(BJ)": 26.5, "CCSD(T)": 27.7, "ωB97M-V in C-PCM": 29.6}, "energy_without_thermal_terms_by_ωB97M-V_kJ_per_mol": -26.2, "centre": "Si2", "centre's_charge": 2.13, "centre's_neighbours": [{"atoms": "Si2–O5", "group": "O(Si), which leaves", "length_ang": 1.576, "bond_order": 0.81, "charge": -1.02, "hydrogen_bonds_accepted": 0}, {"atoms": "Si2–F1", "group": "F", "length_ang": 1.59, "bond_order": 0.65, "charge": -0.57, "hydrogen_bonds_accepted": 0, "angle_from_the_leaving_atom": 109}, {"atoms": "Si2–F3", "group": "F", "length_ang": 1.585, "bond_order": 0.66, "charge": -0.57, "hydrogen_bonds_accepted": 0, "angle_from_the_leaving_atom": 114}, {"atoms": "Si2–F4", "group": "F", "length_ang": 1.585, "bond_order": 0.66, "charge": -0.57, "hydrogen_bonds_accepted": 0, "angle_from_the_leaving_atom": 114}]}, {"point": "saddle 1", "what": "Between the two ends of its descents, Si2–F7 forms, H14 moves from F7 to O10 and H20 moves from O10 to O8.", "unstable_mode_per_cm": "94i", "that_mode_mostly_changes": ["Si2–F7", "F7–H14"], "free_energy_at_25_C_kJ_per_mol": {"ωB97M-V": 33.7, "PBE0-D3(BJ)": 37.6, "r²SCAN-D4": 26.2, "LC-ωPBE-D3(BJ)": 37.8, "CCSD(T)": 44.5, "ωB97M-V in C-PCM": 44.2}, "energy_without_thermal_terms_by_ωB97M-V_kJ_per_mol": -21.3, "centre": "Si2", "centre's_charge": 2.1, "centre's_neighbours": [{"atoms": "Si2–O5", "group": "O(Si), which leaves", "length_ang": 1.591, "bond_order": 0.79, "charge": -1.02, "hydrogen_bonds_accepted": 0}, {"atoms": "Si2–F1", "group": "F", "length_ang": 1.591, "bond_order": 0.65, "charge": -0.57, "hydrogen_bonds_accepted": 0, "angle_from_the_leaving_atom": 118}, {"atoms": "Si2–F3", "group": "F", "length_ang": 1.59, "bond_order": 0.65, "charge": -0.57, "hydrogen_bonds_accepted": 0, "angle_from_the_leaving_atom": 118}, {"atoms": "Si2–F4", "group": "F", "length_ang": 1.608, "bond_order": 0.62, "charge": -0.59, "hydrogen_bonds_accepted": 0, "angle_from_the_leaving_atom": 104}, {"atoms": "Si2–F7", "group": "F", "length_ang": 2.426, "bond_order": 0.14, "charge": -0.6, "hydrogen_bonds_accepted": 2, "angle_from_the_leaving_atom": 80}], "other_changing_bonds": [{"atoms": "F7–H14", "length_ang": 1.253, "bond_order": 0.31}, {"atoms": "O8–H20", "length_ang": 1.533, "bond_order": 0.19}, {"atoms": "O10–H14", "length_ang": 1.116, "bond_order": 0.52}, {"atoms": "O10–H20", "length_ang": 1.031, "bond_order": 0.64}]}, {"point": "intermediate 1", "what": "an adduct", "molecules": "Si₂H₃OF₄⁻ + H₃O⁺ + 2 H₂O", "free_energy_at_25_C_kJ_per_mol": {"ωB97M-V": -0.6, "PBE0-D3(BJ)": 2.0, "r²SCAN-D4": -7.0, "LC-ωPBE-D3(BJ)": 0.5, "CCSD(T)": 10.5, "ωB97M-V in C-PCM": 14.0}, "energy_without_thermal_terms_by_ωB97M-V_kJ_per_mol": -61.4, "centre": "Si2", "centre's_charge": 2.05, "centre's_neighbours": [{"atoms": "Si2–O5", "group": "O(Si), which leaves", "length_ang": 1.663, "bond_order": 0.67, "charge": -1.01, "hydrogen_bonds_accepted": 1}, {"atoms": "Si2–F1", "group": "F", "length_ang": 1.631, "bond_order": 0.6, "charge": -0.6, "hydrogen_bonds_accepted": 0, "angle_from_the_leaving_atom": 120}, {"atoms": "Si2–F3", "group": "F", "length_ang": 1.692, "bond_order": 0.52, "charge": -0.63, "hydrogen_bonds_accepted": 0, "angle_from_the_leaving_atom": 92}, {"atoms": "Si2–F4", "group": "F", "length_ang": 1.633, "bond_order": 0.6, "charge": -0.6, "hydrogen_bonds_accepted": 0, "angle_from_the_leaving_atom": 120}, {"atoms": "Si2–F7", "group": "F", "length_ang": 1.705, "bond_order": 0.5, "charge": -0.61, "hydrogen_bonds_accepted": 1, "angle_from_the_leaving_atom": 91}], "imaginary_modes_counted_as_real_per_cm": ["10i"]}, {"point": "saddle 2", "what": "Between the two ends of its descents, Si2–O8 forms and H17 moves from O10 to O9.", "unstable_mode_per_cm": "61i", "that_mode_mostly_changes": ["Si2–O8"], "free_energy_at_25_C_kJ_per_mol": {"ωB97M-V": 20.6, "PBE0-D3(BJ)": 26.9, "r²SCAN-D4": 15.2, "LC-ωPBE-D3(BJ)": 23.2, "CCSD(T)": 33.9, "ωB97M-V in C-PCM": 33.6}, "energy_without_thermal_terms_by_ωB97M-V_kJ_per_mol": -42.2, "centre": "Si2", "centre's_charge": 2.04, "centre's_neighbours": [{"atoms": "Si2–O5", "group": "O(Si), which leaves", "length_ang": 1.703, "bond_order": 0.61, "charge": -0.99, "hydrogen_bonds_accepted": 1}, {"atoms": "Si2–F1", "group": "F", "length_ang": 1.63, "bond_order": 0.59, "charge": -0.61, "hydrogen_bonds_accepted": 0, "angle_from_the_leaving_atom": 108}, {"atoms": "Si2–F3", "group": "F", "length_ang": 1.672, "bond_order": 0.54, "charge": -0.63, "hydrogen_bonds_accepted": 0, "angle_from_the_leaving_atom": 89}, {"atoms": "Si2–F4", "group": "F", "length_ang": 1.649, "bond_order": 0.59, "charge": -0.61, "hydrogen_bonds_accepted": 0, "angle_from_the_leaving_atom": 146}, {"atoms": "Si2–F7", "group": "F", "length_ang": 1.689, "bond_order": 0.52, "charge": -0.62, "hydrogen_bonds_accepted": 0, "angle_from_the_leaving_atom": 89}, {"atoms": "Si2–O8", "group": "OH₂", "length_ang": 2.931, "bond_order": 0.06, "charge": -0.72, "hydrogen_bonds_accepted": 1, "angle_from_the_leaving_atom": 75}], "other_changing_bonds": [{"atoms": "O9–H17", "length_ang": 1.094, "bond_order": 0.54}, {"atoms": "O10–H17", "length_ang": 1.364, "bond_order": 0.29}]}, {"point": "intermediate 2", "what": "an adduct", "molecules": "Si₂H₅O₂F₄⁻ + H₃O⁺ + H₂O", "free_energy_at_25_C_kJ_per_mol": {"ωB97M-V": 8.8, "PBE0-D3(BJ)": 19.7, "r²SCAN-D4": 4.6, "LC-ωPBE-D3(BJ)": 11.8, "CCSD(T)": 24.1, "ωB97M-V in C-PCM": 25.5}, "energy_without_thermal_terms_by_ωB97M-V_kJ_per_mol": -59.2, "centre": "Si2", "centre's_charge": 1.99, "centre's_neighbours": [{"atoms": "Si2–O5", "group": "O(Si), which leaves", "length_ang": 1.766, "bond_order": 0.52, "charge": -0.97, "hydrogen_bonds_accepted": 1}, {"atoms": "Si2–F1", "group": "F", "length_ang": 1.683, "bond_order": 0.51, "charge": -0.62, "hydrogen_bonds_accepted": 0, "angle_from_the_leaving_atom": 89}, {"atoms": "Si2–F3", "group": "F", "length_ang": 1.687, "bond_order": 0.52, "charge": -0.6, "hydrogen_bonds_accepted": 1, "angle_from_the_leaving_atom": 93}, {"atoms": "Si2–F4", "group": "F", "length_ang": 1.674, "bond_order": 0.53, "charge": -0.64, "hydrogen_bonds_accepted": 0, "angle_from_the_leaving_atom": 89}, {"atoms": "Si2–F7", "group": "F", "length_ang": 1.681, "bond_order": 0.54, "charge": -0.64, "hydrogen_bonds_accepted": 0, "angle_from_the_leaving_atom": 175}, {"atoms": "Si2–O9", "group": "OH₂", "length_ang": 1.979, "bond_order": 0.34, "charge": -0.67, "hydrogen_bonds_accepted": 0, "angle_from_the_leaving_atom": 88}]}, {"point": "saddle 3", "what": "Between the two ends of its descents, H14 moves from O9 to O5.", "unstable_mode_per_cm": "563i", "that_mode_mostly_changes": ["O9–H14", "O5–H14"], "free_energy_at_25_C_kJ_per_mol": {"ωB97M-V": 5.1, "PBE0-D3(BJ)": 15.5, "r²SCAN-D4": 0.2, "LC-ωPBE-D3(BJ)": 7.5, "CCSD(T)": 19.4, "ωB97M-V in C-PCM": 18.3}, "energy_without_thermal_terms_by_ωB97M-V_kJ_per_mol": -58.1, "note": "By ωB97M-V, with the thermal terms, it lies under a neighbouring minimum, and so is no barrier from that side.", "centre": "Si2", "centre's_charge": 2.0, "centre's_neighbours": [{"atoms": "Si2–O5", "group": "OH(Si), which leaves", "length_ang": 1.806, "bond_order": 0.47, "charge": -0.91, "hydrogen_bonds_accepted": 0}, {"atoms": "Si2–F1", "group": "F", "length_ang": 1.667, "bond_order": 0.53, "charge": -0.63, "hydrogen_bonds_accepted": 0, "angle_from_the_leaving_atom": 88}, {"atoms": "Si2–F3", "group": "F", "length_ang": 1.679, "bond_order": 0.53, "charge": -0.6, "hydrogen_bonds_accepted": 1, "angle_from_the_leaving_atom": 92}, {"atoms": "Si2–F4", "group": "F", "length_ang": 1.671, "bond_order": 0.55, "charge": -0.63, "hydrogen_bonds_accepted": 0, "angle_from_the_leaving_atom": 175}, {"atoms": "Si2–F7", "group": "F", "length_ang": 1.676, "bond_order": 0.52, "charge": -0.62, "hydrogen_bonds_accepted": 0, "angle_from_the_leaving_atom": 88}, {"atoms": "Si2–O8", "group": "OH₂", "length_ang": 1.958, "bond_order": 0.35, "charge": -0.67, "hydrogen_bonds_accepted": 0, "angle_from_the_leaving_atom": 87}], "other_changing_bonds": [{"atoms": "O5–H14", "length_ang": 1.204, "bond_order": 0.41}, {"atoms": "O9–H14", "length_ang": 1.217, "bond_order": 0.41}]}, {"point": "intermediate 3", "what": "an adduct", "molecules": "Si₂H₆O₂F₄ + 2 H₂O", "free_energy_at_25_C_kJ_per_mol": {"ωB97M-V": -2.7, "PBE0-D3(BJ)": 9.9, "r²SCAN-D4": -1.5, "LC-ωPBE-D3(BJ)": 0.6, "CCSD(T)": 9.1, "ωB97M-V in C-PCM": 8.4}, "energy_without_thermal_terms_by_ωB97M-V_kJ_per_mol": -73.4, "centre": "Si2", "centre's_charge": 2.0, "centre's_neighbours": [{"atoms": "Si2–O5", "group": "OH(Si), which leaves", "length_ang": 1.896, "bond_order": 0.39, "charge": -0.83, "hydrogen_bonds_accepted": 0}, {"atoms": "Si2–F1", "group": "F", "length_ang": 1.68, "bond_order": 0.51, "charge": -0.62, "hydrogen_bonds_accepted": 0, "angle_from_the_leaving_atom": 85}, {"atoms": "Si2–F3", "group": "F", "length_ang": 1.666, "bond_order": 0.55, "charge": -0.63, "hydrogen_bonds_accepted": 0, "angle_from_the_leaving_atom": 89}, {"atoms": "Si2–F4", "group": "F", "length_ang": 1.662, "bond_order": 0.55, "charge": -0.63, "hydrogen_bonds_accepted": 0, "angle_from_the_leaving_atom": 176}, {"atoms": "Si2–F7", "group": "F", "length_ang": 1.663, "bond_order": 0.53, "charge": -0.63, "hydrogen_bonds_accepted": 0, "angle_from_the_leaving_atom": 87}, {"atoms": "Si2–O8", "group": "OH₂", "length_ang": 1.881, "bond_order": 0.41, "charge": -0.7, "hydrogen_bonds_accepted": 0, "angle_from_the_leaving_atom": 87}]}, {"point": "saddle 4", "what": "Between the two ends of its descents, Si2–O5 breaks and H16 moves from O8 to O9.", "unstable_mode_per_cm": "70i", "that_mode_mostly_changes": ["Si2–O5"], "free_energy_at_25_C_kJ_per_mol": {"ωB97M-V": 26.1, "PBE0-D3(BJ)": 31.3, "r²SCAN-D4": 21.6, "LC-ωPBE-D3(BJ)": 27.6, "CCSD(T)": 38.1, "ωB97M-V in C-PCM": 42.5}, "energy_without_thermal_terms_by_ωB97M-V_kJ_per_mol": -33.1, "centre": "Si2", "centre's_charge": 2.05, "centre's_neighbours": [{"atoms": "Si2–O5", "group": "OH(Si), which leaves", "length_ang": 3.042, "bond_order": 0.04, "charge": -0.91, "hydrogen_bonds_accepted": 0}, {"atoms": "Si2–F1", "group": "F", "length_ang": 1.679, "bond_order": 0.54, "charge": -0.63, "hydrogen_bonds_accepted": 0, "angle_from_the_leaving_atom": 84}, {"atoms": "Si2–F3", "group": "F", "length_ang": 1.647, "bond_order": 0.59, "charge": -0.61, "hydrogen_bonds_accepted": 0, "angle_from_the_leaving_atom": 72}, {"atoms": "Si2–F4", "group": "F", "length_ang": 1.627, "bond_order": 0.59, "charge": -0.61, "hydrogen_bonds_accepted": 0, "angle_from_the_leaving_atom": 177}, {"atoms": "Si2–F7", "group": "F", "length_ang": 1.669, "bond_order": 0.54, "charge": -0.64, "hydrogen_bonds_accepted": 0, "angle_from_the_leaving_atom": 83}, {"atoms": "Si2–O8", "group": "OH", "length_ang": 1.711, "bond_order": 0.61, "charge": -0.82, "hydrogen_bonds_accepted": 1, "angle_from_the_leaving_atom": 75}], "other_changing_bonds": [{"atoms": "O8–H16", "length_ang": 1.37, "bond_order": 0.27}, {"atoms": "O9–H16", "length_ang": 1.084, "bond_order": 0.55}]}, {"point": "the products' complex", "molecules": "SiH₄O₂F₄ + SiH₄O + H₂O", "free_energy_at_25_C_kJ_per_mol": {"ωB97M-V": -3.8, "PBE0-D3(BJ)": 6.9, "r²SCAN-D4": -3.2, "LC-ωPBE-D3(BJ)": -0.2, "CCSD(T)": 5.6, "ωB97M-V in C-PCM": 7.7}, "energy_without_thermal_terms_by_ωB97M-V_kJ_per_mol": -70.7, "centre": "Si2", "centre's_charge": 2.02, "centre's_neighbours": [{"atoms": "Si2–O5", "group": "OH(Si), which leaves", "length_ang": 3.863, "bond_order": 0, "charge": -0.88, "hydrogen_bonds_accepted": 1}, {"atoms": "Si2–F1", "group": "F", "length_ang": 1.664, "bond_order": 0.53, "charge": -0.64, "hydrogen_bonds_accepted": 0}, {"atoms": "Si2–F3", "group": "F", "length_ang": 1.663, "bond_order": 0.55, "charge": -0.63, "hydrogen_bonds_accepted": 0}, {"atoms": "Si2–F4", "group": "F", "length_ang": 1.664, "bond_order": 0.55, "charge": -0.63, "hydrogen_bonds_accepted": 0}, {"atoms": "Si2–F7", "group": "F", "length_ang": 1.671, "bond_order": 0.53, "charge": -0.64, "hydrogen_bonds_accepted": 0}, {"atoms": "Si2–O8", "group": "OH₂", "length_ang": 1.901, "bond_order": 0.39, "charge": -0.69, "hydrogen_bonds_accepted": 0}, {"atoms": "Si2–O9", "group": "OH₂", "length_ang": 1.892, "bond_order": 0.4, "charge": -0.69, "hydrogen_bonds_accepted": 0}], "imaginary_modes_counted_as_real_per_cm": ["9i"]}], "barrier": {"at_25_C_kJ_per_mol": {"ωB97M-V": 33.7, "PBE0-D3(BJ)": 37.6, "r²SCAN-D4": 28.6, "LC-ωPBE-D3(BJ)": 37.8, "CCSD(T)": 44.5, "ωB97M-V in C-PCM": 44.2}, "range_over_the_methods_kJ_per_mol": 15.9, "that_range_as_percent_of_ωB97M-V's_barrier": 47, "by_ωB97M-V_it_runs": "from the separate reactants to saddle 1", "its_parts_by_ωB97M-V_kJ_per_mol": {"energy_in_a_vacuum": -4.3, "the_continuum": -17.0, "zero_point_energy": 3.9, "thermal_enthalpy": -0.6, "minus_T_times_entropy": 51.7}, "the_same_rise_by_the_structures'_B3LYP-D4_kJ_per_mol": 35.5}, "rates": [{"celsius": 25, "barrier_by_ωB97M-V_kJ_per_mol": 33.7, "log10_of_the_rate_per_second_with_1_mol_per_L_of_etchant": {"ωB97M-V": 6.9, "PBE0-D3(BJ)": 6.2, "r²SCAN-D4": 7.8, "LC-ωPBE-D3(BJ)": 6.2, "CCSD(T)": 5.0, "ωB97M-V in C-PCM": 5.0}, "log10_of_the_dilute_rate_constant_from_the_separate_reactants_by_ωB97M-V_L_per_mol_s": 6.9}, {"celsius": 80, "barrier_by_ωB97M-V_kJ_per_mol": 43.7, "log10_of_the_rate_per_second_with_1_mol_per_L_of_etchant": {"ωB97M-V": 6.4, "PBE0-D3(BJ)": 5.8, "r²SCAN-D4": 7.5, "LC-ωPBE-D3(BJ)": 5.8, "CCSD(T)": 4.8, "ωB97M-V in C-PCM": 4.9}}], "net_reaction": {"about": "That bond's reaction with the neutral reagent, between separate molecules in the continuum with no explicit water, each at 1 mol/L but for water, which is pure. Against eight measured equilibria, ωB97M-V's net reactions are 28 kJ/mol (109%) too favourable for the four in which HF replaces a borate's OH, and 6 (47%) off on average for the rest. Against the NBS tables (Wagman et al., J. Phys. Chem. Ref. Data 11, Suppl. 2, 1982), ωB97M-V in SMD hydrates a lone HF 14 kJ/mol (43%) too weakly, and a water 4 kJ/mol (16%) too strongly, which by itself makes the side with HF too high.", "smiles": "F + F[Si](F)(F)O[SiH3] >> F[Si](F)(F)F + O[SiH3]", "free_energy_at_25_C_kJ_per_mol": {"ωB97M-V": -10.3, "PBE0-D3(BJ)": -9.0, "r²SCAN-D4": -14.7, "LC-ωPBE-D3(BJ)": -5.9, "CCSD(T)": -10.4, "ωB97M-V in C-PCM": -7.1}, "energy_without_thermal_terms_by_ωB97M-V_kJ_per_mol": -5.2}, "starts_in_the_search": 9261, "series": ["Si–OSiH₃, with OH or F on the centre, in which what changes is the number of F groups on the centre", "Si–OSiH₃, with F or OSiH₃ on the centre, in which what changes is the number of OSiH₃ groups on the centre", "SiF₃ bound to another Si through O, in which what changes is the group that leaves", "Si–OSiH₃, with F or CH₃ on the centre, in which what changes is the number of CH₃ groups on the centre", "SiF₃ bound to SiH₃ through a bridge, in which what changes is the bridge", "SiF₃–OSiH₃ with each etchant"], "structures_ang": {"the separate cluster": ["F -0.840 -1.371 2.127", "Si -1.008 -0.107 1.184", "F -0.867 1.173 2.108", "F -2.503 -0.129 0.655", "O 0.038 -0.112 0.014", "Si 1.081 0.096 -1.262", "H 1.416 1.532 -1.351", "H 0.395 -0.367 -2.486", "H 2.287 -0.714 -0.989"], "the reactants' complex": ["F -0.669 1.095 -3.488", "Si -0.486 0.311 -2.117", "F 0.552 -0.845 -2.431", "F 0.206 1.343 -1.134", "O -1.892 -0.203 -1.621", "Si -2.915 -1.033 -0.602", "F -0.009 -1.134 0.434", "O 2.277 1.576 1.660", "O -0.157 0.589 2.084", "O 2.746 -0.708 0.198", "H -2.876 -0.412 0.737", "H -4.265 -0.898 -1.190", "H -2.515 -2.453 -0.555", "H 0.726 1.059 2.005", "H 2.576 0.796 1.130", "H 2.859 1.602 2.434", "H -0.110 -0.386 1.155", "H -0.835 1.243 1.850", "H 1.807 -0.984 0.179", "H 2.980 -0.557 -0.730"], "saddle 1": ["F -1.014 -1.703 -0.283", "Si -1.951 -0.832 0.663", "F -2.655 0.356 -0.125", "F -3.191 -1.836 0.869", "O -1.442 -0.541 2.141", "Si -0.365 0.328 3.071", "F -0.111 0.680 0.206", "O 1.931 -0.230 -2.746", "O -0.341 1.224 -2.445", "O 2.017 -0.277 -0.193", "H 1.022 -0.073 2.756", "H -0.683 -0.036 4.470", "H -0.570 1.777 2.873", "H 1.014 0.154 0.037", "H 2.628 0.305 -3.158", "H 1.103 0.319 -2.794", "H -1.148 0.806 -2.784", "H -0.370 1.084 -1.471", "H 2.048 -1.193 0.134", "H 2.078 -0.310 -1.222"], "intermediate 1": ["F 1.773 0.372 -2.765", "Si 1.230 0.872 -1.311", "F 2.708 1.647 -1.028", "F 0.462 2.310 -1.202", "O 1.412 -0.089 0.034", "Si 2.652 -0.184 1.148", "F -0.270 0.137 -1.652", "O -0.591 -1.827 0.790", "O -2.674 1.046 -0.810", "O -2.693 -0.528 1.150", "H 2.247 -1.239 2.104", "H 3.920 -0.570 0.490", "H 2.812 1.101 1.865", "H -1.826 0.792 -1.237", "H 0.092 -1.217 0.420", "H -0.727 -2.512 0.116", "H -3.368 0.850 -1.461", "H -2.742 0.153 0.353", "H -1.804 -1.091 1.017", "H -2.614 -0.022 1.979"], "saddle 2": ["F 0.041 -3.239 0.745", "Si -0.544 -1.809 0.224", "F -0.625 -1.102 1.737", "F -2.186 -1.962 0.257", "O 0.780 -0.800 -0.132", "Si 1.626 -0.643 -1.563", "F -0.597 -2.253 -1.404", "O -1.741 0.717 -0.656", "O 1.320 1.084 1.548", "O -0.741 2.367 1.196", "H 0.779 -0.066 -2.630", "H 2.195 -1.939 -1.995", "H 2.727 0.299 -1.255", "H -0.575 3.246 0.818", "H -1.524 0.954 -1.571", "H -2.699 0.564 -0.659", "H 0.426 1.705 1.438", "H 1.378 0.775 2.469", "H -1.183 1.832 0.478", "H 1.146 0.270 0.955"], "intermediate 2": ["F -2.095 1.159 0.323", "Si -1.253 -0.040 -0.505", "F -1.334 -1.166 0.748", "F -0.371 -1.034 -1.523", "O 0.264 0.643 0.089", "Si 0.497 2.055 0.930", "F -2.690 -0.588 -1.184", "O 0.780 -2.854 1.145", "O -1.171 1.276 -1.981", "O 2.155 -0.977 0.167", "H -0.123 2.007 2.276", "H 1.966 2.191 1.087", "H -0.023 3.222 0.183", "H 1.693 -1.816 0.580", "H 0.949 -3.026 2.085", "H -0.077 -2.375 1.112", "H -1.105 0.887 -2.870", "H -1.910 1.909 -2.010", "H 2.474 -1.212 -0.723", "H 1.374 -0.262 0.070"], "saddle 3": ["F 0.391 -1.550 -1.076", "Si 0.521 0.096 -1.306", "F 1.886 0.257 -0.342", "F 1.416 -0.113 -2.702", "O -0.574 0.322 0.113", "Si -1.373 1.736 0.546", "F 0.363 1.737 -1.608", "O -1.098 -0.085 -2.391", "O -0.445 -1.454 1.750", "O 2.169 -1.528 1.774", "H -0.416 2.803 0.908", "H -2.267 2.176 -0.544", "H -2.169 1.360 1.737", "H -0.549 -0.562 0.930", "H -1.170 0.515 -3.154", "H -1.274 -0.984 -2.721", "H 0.551 -1.547 1.900", "H -0.834 -1.179 2.598", "H 2.613 -1.126 2.538", "H 2.259 -0.875 1.050"], "intermediate 3": ["F 1.896 0.427 -1.701", "Si 0.390 1.092 -1.364", "F 1.043 2.547 -0.884", "F 0.148 1.578 -2.935", "O 0.671 0.411 0.383", "Si 2.092 -0.316 0.972", "F -1.143 1.493 -0.862", "O -0.333 -0.590 -1.796", "O -1.925 -1.662 -0.091", "O -1.413 0.214 1.909", "H 3.211 0.633 0.830", "H 1.793 -0.577 2.397", "H 2.341 -1.579 0.253", "H -1.973 1.005 1.975", "H 0.315 -1.262 -2.067", "H -0.983 -1.027 -1.134", "H -1.907 -1.058 0.684", "H -2.847 -1.675 -0.393", "H -1.237 -0.061 2.824", "H -0.139 0.406 0.998"], "saddle 4": ["F 1.754 0.829 -2.181", "Si 0.156 1.221 -1.850", "F 0.683 2.634 -1.188", "F -0.254 1.593 -3.381", "O 0.950 0.675 1.035", "Si 2.245 -0.347 1.130", "F -1.345 1.501 -1.177", "O -0.153 -0.445 -1.616", "O -1.829 -1.498 -0.167", "O -1.522 -0.139 2.005", "H 3.421 0.425 0.669", "H 2.462 -0.806 2.527", "H 2.067 -1.543 0.268", "H -1.537 -0.631 2.842", "H 0.589 -1.043 -1.798", "H -1.114 -1.026 -0.830", "H -1.793 -0.994 0.718", "H -2.723 -1.387 -0.536", "H -2.146 0.597 2.121", "H 0.088 0.384 1.410"], "the products' complex": ["F 0.536 1.382 -1.034", "Si 1.986 0.575 -0.928", "F 2.160 0.414 -2.574", "F 2.885 1.973 -0.850", "O -1.418 -0.912 0.132", "Si -2.876 -0.970 -0.671", "F 3.292 -0.409 -0.582", "O 1.743 0.670 0.955", "O 0.954 -1.010 -0.914", "O -0.700 0.948 1.938", "H -3.184 0.341 -1.293", "H -2.719 -2.010 -1.711", "H -3.965 -1.335 0.268", "H -1.080 1.834 1.821", "H 0.823 0.792 1.340", "H -0.792 0.746 2.884", "H 1.403 -1.809 -0.593", "H -1.278 -0.235 0.845", "H 0.019 -0.993 -0.523", "H 2.212 0.008 1.489"]}, "run_times": ["search by a learned potential (OrbMol-v2) plus a model of solvation, 2 runs (11 to 20 atoms): 238 to 1,122 s each on 16 vCPUs (AMD EPYC).", "convergence of saddles, with the descents to their ends, by B3LYP-D4 in C-PCM water, in PySCF, 6 runs (20 atoms): 371 to 2,138 s each on 8 vCPUs (AMD EPYC, Intel Xeon).", "relaxation of the lowest candidates by B3LYP-D4 in C-PCM water, in PySCF, 5 runs (20 atoms): 209 to 556 s each on 8 vCPUs (AMD EPYC).", "vibrations by B3LYP-D4 in C-PCM water, in PySCF, 9 runs (20 atoms): 339 to 508 s each on 16 vCPUs (AMD EPYC, Intel Xeon).", "search by a learned potential (OrbMol-v2) plus a model of solvation, 4 runs (2 to 9 atoms): 11 to 175 s each on 4 vCPUs (AMD EPYC, Intel Xeon).", "relaxation of the lowest candidates by B3LYP-D4 in C-PCM water, in PySCF, 5 runs (2 to 11 atoms): 12 to 142 s each on 4 vCPUs (AMD EPYC, Intel Xeon).", "vibrations by B3LYP-D4 in C-PCM water, in PySCF, 5 runs (2 to 11 atoms): 7 to 130 s each on 4 vCPUs (AMD EPYC).", "def2-TZVPD single points in PySCF, in four functionals in SMD water, and in ωB97M-V also in C-PCM and a vacuum, 14 runs (2 to 20 atoms): 11 to 515 s each on 4 vCPUs (AMD EPYC, Intel Xeon)."]}